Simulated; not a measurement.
{"material": "amorphous Be₀.₈Ti₀.₂O₁.₀₃N₀.₁₁ on GaN", "family": "amorphous insulators on GaN and silicon carbide", "design": {"channel": "GaN", "host": "Be", "guest": "Ti", "share": 0.2, "nitrogen": 0.1}, "what": "band alignment of amorphous Be₀.₈Ti₀.₂O₁.₀₃N₀.₁₁ on GaN(0001)", "method": "The line-up is the mean of 10 stacks in r²SCAN, and the insulator's edges are the median of 6 vibrating cells in dielectric-dependent PBE0. All were quenched with the learned potential PET-MAD. The channel's edges are HSE06's, with spin–orbit coupling. The code is our DFT code, but for the channel's lattice and spin–orbit shift and the permittivity, which are VASP's. The interfaces are abrupt, with no interlayer. A stack has a gap if r²SCAN gives it over 0.3 eV at its one k-point. The others are averaged in, and the barriers are unsound if they are the majority. The optical permittivity is from r²SCAN in VASP.", "check_against_measurements": {"summary": "Barriers for holes were compared with 18 photoemission values from three groups, mostly of simple oxides on GaN. A change of insulator within one group's values was 0.63 eV off, against 1.03 eV for predicting no change, but among the metal oxides alone it was hardly better than predicting no change. Barriers for electrons failed the same check (1.6 eV off, no better than no change), and oxynitrides, the interface's own dipole and the other properties are unchecked.", "properties": {"barrier for holes": {"bar": "missed, with an error in a change of 0.63 eV, where 0.5 was allowed and predicting no change gives 1.03", "least_change_taken_as_resolved": "0.65 eV"}}, "failed": {"barrier for electrons": "an error in a change of 1.63 eV, against a bar of 0.50 and 1.60 for predicting no change"}}, "known_limit": "Against 12 measured cases on GaN and SiC, ten of this method's conduction edges were within about 0.8 eV, as often high as low. MgO's was about 3 eV too low, and that of an oxide of Al and Ti 1.5 eV too high. So a change in the barrier for electrons between insulators was no better than predicting none.", "caveats": ["By our own rule, a cell is partly crystallised if its cations' strongest Bragg peak is over half a perfect crystal's. Glassy ones have 0.15 to 0.4 of it, and some lie between.", "The hybrid's gaps of these glasses can miss those of real films by about 2 eV either way. Silica's is 9.9 eV against a measured 8.9 (Afanas'ev and Stesmans, 2000), and MgO's barriers on GaN are 2.3 eV for holes and 0.1 for electrons, against a measured 1.2 and 2.8 (Supardan and colleagues, 2019)."], "percent_of_stacks_with_a_gap": 100.0, "channel_gap_ev": 3.154, "values": {"electron_barrier_ev": 1.316, "hole_barrier_ev": 1.125, "insulator_gap_ev": 5.594, "density_g_cm3": 2.688, "optical_permittivity": 3.389}, "standard_errors_of_sampling": {"electron_barrier_ev": 0.125, "hole_barrier_ev": 0.117, "insulator_gap_ev": 0.137, "density_g_cm3": 0.036, "optical_permittivity": 0.055}, "partly_crystallised_but_counted_with_the_rest": {"stacks": "0 of 10", "cells_of_the_glass": "0 of 6"}, "definitions": "The barrier for holes is the channel's valence edge less the insulator's, and that for electrons is the insulator's conduction edge less the channel's. By our own rule, the glass's valence edge passes over one filled level for every 20 anions, which in oxides usually puts it 0.2 to 0.7 eV under the highest, and with nitrogen can put it further. Its conduction edge passes over up to as many empty levels that are spread over fewer than ten atoms.", "run_times": ["r²SCAN and HSE06 on the channel's crystal in our DFT code (4 atoms): 11 s on 16 vCPUs (Intel Xeon).", "melt, quench and vibrations of the glass with PET-MAD, 6 runs (139 atoms): 2,732 to 3,923 s each on 4 vCPUs (AMD EPYC, Intel Xeon).", "r²SCAN relaxation of the glass in our DFT code, 6 runs (139 atoms): 199 to 431 s each on 16 vCPUs (AMD EPYC, Intel Xeon).", "levels of the glass in our DFT code, once with HSE06 and twice with dielectric-dependent PBE0, 6 runs (139 atoms): 222 to 507 s each on 16 vCPUs (AMD EPYC, Intel Xeon).", "melt and quench of the insulator on the channel with PET-MAD, 10 runs (316 atoms): 957 to 1,997 s each on 16 vCPUs (AMD EPYC, Intel Xeon).", "r²SCAN relaxation of the stack in our DFT code, 10 runs (406 atoms): 292 to 930 s each on 16 vCPUs (AMD EPYC, Intel Xeon)."]}